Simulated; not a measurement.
{"formula": "C28H28Br2N2O12", "space_group": "P-1", "property": "orbital make-up of the electronic states", "method": {"name": "r²SCAN+rVV10, with Löwdin's projections of the states", "program": "our DFT code", "known_error": "In our tests on 61 crystals, our DFT code and VASP agreed within 0.05 eV on a centre and 1 point on a share nine times in ten, but another choice of orbitals often changes a share by 10 to 60% of itself, and typically moves a centre by 0.1 eV, or by 0.3 for an early metal's d and 0.7 for a metal's p."}, "notes": ["Our DFT code projects the states on free atoms' orbitals, made orthogonal by Löwdin's method, and our own script averages over energy, so counts and shares are approximate.", "A shell's centre is the mean energy of the middle 80% of its filled states, over all its element's atoms, and its marks are the means around their 10% and 90% points. Its count includes its share of the bonds, so a formally empty shell has one too.", "Energies are from the valence-band top, and states are counted down to −12 eV. A shell may have gaps between its marks, so its centre is a mean and needn't be a level. Weight in a distant band can pull a mark far out, and the centre too.", "The shares of the highest filled and the lowest empty state are means over any states that are degenerate with them. Those within 0.3 eV can differ, since a flatter band nearby can outweigh that state.", "The rest of the states lies in shells that aren't named, such as most elements' outer s, or in no orbital, as between the atoms.", "These states are calculated without spin–orbit coupling, which would split Br 4p.", "The remaining notes are on the crystal's structure and ground state.", "In a crystal of molecules, the gap in r²SCAN+rVV10 was typically 35 to 45% narrower than by G₀W₀ in our tests."], "caution": "Some of these results are doubtful; see the notes after them.", "values": {"filled_shells": {"C 2p": {"electrons_per_atom": 2.6, "centre_eV": -4.82, "lower_mark_eV": -9.4, "upper_mark_eV": -1.0}, "H 1s": {"electrons_per_atom": 0.6, "centre_eV": -6.12, "lower_mark_eV": -9.8, "upper_mark_eV": -3.2}, "O 2p": {"electrons_per_atom": 4.8, "centre_eV": -3.17, "lower_mark_eV": -7.2, "upper_mark_eV": -0.6}, "N 2p": {"electrons_per_atom": 3.4, "centre_eV": -6.55, "lower_mark_eV": -10.8, "upper_mark_eV": -2.5}, "Br 4p": {"electrons_per_atom": 5.0, "centre_eV": -1.83, "lower_mark_eV": -5.1, "upper_mark_eV": -0.2}}, "shares_within_0.3_eV_of_the_valence_band_top_percent": {"O 2p": 41, "C 2p": 35, "Br 4p": 21, "N 2p": 1, "the rest": 1}, "shares_within_0.3_eV_of_the_conduction_band_bottom_percent": {"C 2p": 79, "N 2p": 17, "the rest": 3}, "shares_of_the_highest_filled_state_percent": {"C 2p": 49, "Br 4p": 32, "O 2p": 17, "N 2p": 2, "the rest": 1}, "shares_of_the_lowest_empty_state_percent": {"C 2p": 79, "N 2p": 18, "the rest": 3}}, "structure": {"cell": {"a": 6.655, "b": 8.31, "c": 13.493, "alpha": 73.98, "beta": 85.97, "gamma": 76.23}, "sites": [["C", "2i", -0.027, 0.3319, 0.1988], ["C", "2i", 0.0491, 0.7051, 0.696], ["C", "2i", 0.048, 0.4462, 0.9719], ["C", "2i", 0.0739, 0.4963, 0.8607], ["C", "2i", 0.1464, 0.3676, 0.8096], ["C", "2i", 0.1652, 0.4117, 0.7038], ["C", "2i", 0.2296, 0.7794, 0.3797], ["C", "2i", 0.2904, 0.8103, 0.193], ["C", "2i", 0.2982, 0.6998, 0.292], ["C", "2i", 0.3181, 0.8746, 0.0028], ["C", "2i", 0.3356, 0.7488, 0.1062], ["C", "2i", 0.3593, 0.5228, 0.3025], ["C", "2i", 0.3958, 0.5717, 0.1194], ["C", "2i", 0.4106, 0.4589, 0.217], ["H", "2i", -0.0184, 0.1657, 0.3545], ["H", "2i", 0.0253, 0.2269, 0.1635], ["H", "2i", 0.1103, 0.3108, 0.0084], ["H", "2i", 0.1287, 0.6131, 0.57], ["H", "2i", 0.0964, 0.1138, 0.5432], ["H", "2i", 0.1872, 0.2335, 0.8527], ["H", "2i", 0.2168, 0.3177, 0.6603], ["H", "2i", 0.2453, 0.9479, 0.1832], ["H", "2i", 0.2472, 0.9762, 0.4965], ["H", "2i", 0.316, -0.0161, 0.678], ["H", "2i", 0.3699, 0.8886, 0.8568], ["H", "2i", 0.4285, 0.5199, 0.0536], ["H", "2i", 0.46, 0.3215, 0.227], ["H", "2i", 0.5123, 0.0252, 0.7066], ["O", "2i", 0.1093, 0.7114, 0.4455], ["O", "2i", 0.21, 0.0119, 0.56], ["O", "2i", 0.2556, 0.029, 0.9909], ["O", "2i", 0.2882, 0.9133, 0.3778], ["O", "2i", 0.3764, 0.8016, 0.9264], ["O", "2i", 0.3841, -0.0061, 0.7378], ["N", "2i", 0.1166, 0.5774, 0.6502], ["Br", "2i", 0.3853, 0.3561, 0.4321]], "relaxed_in": "r²SCAN+rVV10", "starting_structure": "a measured one from the Crystallography Open Database"}, "ground_state": {"method": "r²SCAN+rVV10", "program": "our DFT code", "energy_above_hull_meV_per_atom": 202, "magnetic_order": "none"}, "notes_on_the_results": {"notes": ["What a shell has below the lowest energy that is counted, as in the 2s bands of N, O and F, is left out, so its count can be short. That limit may run through a band here, so the marks and centres of N 2p may depend on it.", "The remaining notes are on the crystal's structure and ground state.", "Its volume ends 8% smaller than in the measured structure from which it began. The calculation leaves out thermal and zero-point expansion."]}, "run_times": {"this_property": ["Our DFT code, r²SCAN+rVV10 single point with density of states (72 atoms, 48 k-points, 315-point k-mesh for the density of states): 2.6 min on 16 vCPUs (AMD EPYC)."]}}